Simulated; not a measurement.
{"formula": "SrIr2SiAs", "space_group": "I4mm", "property": "relaxed structure and formation energy", "method": {"name": "r²SCAN", "program": "our DFT code", "known_error": "On compounds other than oxides and halides in our tests, it missed measured formation enthalpies by 0.06 eV per atom and volumes by 1.6% on average. Its competing phases and elements may have used any of our builds. Put on one zero, their energies agreed within 0.13 meV per atom in nine of ten, but about one magnetic run in fifty ended in another state."}, "notes": ["A learned potential took the relaxation's first steps, and DFT finished it. No distortion of lower symmetry was looked for, except any that an order of spins or orbitals brings, so the crystal may be unstable against one.", "The values with spin–orbit coupling rest on a further run, with no atom moved. All the others leave it out. In our tests on six compounds, our DFT code and VASP differed by 0.01 eV per atom on average in the coupling's effect on the formation energy.", "The hull is built from a list of measured and predicted phases of these elements, in the same method. Most of those were relaxed by a learned potential and then loosely by DFT, which in a few left the potential's cell as it was.", "In our tests the cohesive energies of 22 transition metals missed by 0.4 eV per atom on average, and a compound carries its elements' errors in proportion.", "The states at the Fermi level are averaged over about 0.1 eV.", "Our list of phases has no other structure of this formula, so none was compared."], "values": {"formation_energy_eV_per_atom": -0.816, "energy_above_hull_meV_per_atom": 53, "cohesive_energy_eV_per_atom": 5.53, "band_gap_eV": 0.0, "states_at_fermi_level_per_eV_per_atom": 0.28, "unenhanced_sommerfeld_coefficient_mJ_per_K2_per_mol_of_atoms": 0.66, "density_g_per_cm3": 10.33, "volume_Å3_per_atom": 18.5, "magnetic_order": "none", "formation_energy_with_spin_orbit_eV_per_atom": -0.793, "band_gap_with_spin_orbit_eV": 0.0, "states_at_fermi_level_with_spin_orbit_per_eV_per_atom": 0.28, "dimensions_of_bonding": 3, "is_polar": true, "nearest_neighbours_Å": {"Ir–Si": 2.37, "Ir–As": 2.5, "Sr–As": 3.21}, "neighbours": {"Sr": "4 As at 3.21 Å and 4 Si at 3.28 Å [1 more Si at 3.92 Å]", "Ir": "2 Si at 2.37 Å, 2 As at 2.50 Å and 4 Ir at 2.92 Å", "Si": "4 Ir at 2.37 Å, 1 As at 2.85 Å and 4 Sr at 3.28 Å [1 more Sr at 3.92 Å]", "As": "4 Ir at 2.50 Å, 1 Si at 2.85 Å and 4 Sr at 3.21 Å"}, "shortest_distances_of_other_pairs_Å": {"Sr–Ir": 3.38}, "lowest_mixture_of_other_formulas": [{"formula": "Ir3Si2", "space_group": "P-3m1", "share_of_atoms": 0.5, "formation_energy_eV_per_atom": -0.68, "structure_is_by_analogy": true}, {"formula": "SrIrAs", "space_group": "P2_13", "share_of_atoms": 0.3, "formation_energy_eV_per_atom": -0.902, "structure_is_by_analogy": true}, {"formula": "SrAs", "space_group": "P-62m", "share_of_atoms": 0.2, "formation_energy_eV_per_atom": -1.291, "structure_is_from": "the Materials Project"}], "energy_above_that_mixture_meV_per_atom": 53}, "structure": {"cell": {"a": 4.126, "c": 10.864}, "sites": [["Sr", "2a", 0, 0, 0], ["Ir", "4b", 0, 0.5, 0.2461], ["Si", "2a", 0, 0, 0.6388], ["As", "2a", 0, 0, 0.3761]], "relaxed_in": "r²SCAN", "before_relaxation": {"source": "a calculated one from the Open Quantum Materials Database", "space_group": "I4mm", "cell": {"a": 4.162, "c": 10.86}, "sites": [["Sr", "2a", 0, 0, 0], ["Ir", "4b", 0, 0.5, 0.2455], ["Si", "2a", 0, 0, 0.6365], ["As", "2a", 0, 0, 0.3773]]}}, "notes_on_the_results": {"notes": ["Through its 4 As, Sr shares edges with 4 Sr, and corners with 4 Sr (Sr–As–Sr 130°). That count leaves out Ir and Si.", "The formation energy is relative to fcc Sr (ferromagnetic in r²SCAN, unlike the real metal; the moments lower that metal by about 8 meV per Sr atom), fcc Ir, diamond Si and black As (not its usual form).", "No lower state came from starting with parallel spins."]}, "run_times": {"relaxation_and_ground_state": ["The learned potential PET-MAD, first guess at the structure, which DFT may not use (5 atoms): 20 s on 4 vCPUs (AMD EPYC).", "Our DFT code, r²SCAN single point, 5 runs (5 atoms): from 5 s (400 k-points, light settings) to 8 s (400 k-points, spin-polarised, light settings) on 4 vCPUs (AMD EPYC), summing to 34 s.", "Our DFT code, r²SCAN relaxation (5 atoms, 400 k-points, 7 steps): 17 s on 4 vCPUs (AMD EPYC).", "Our DFT code, r²SCAN single point with band energies (5 atoms, 512 k-points, bands at 210 k-points): 21 s on 4 vCPUs (AMD EPYC).", "Our DFT code, r²SCAN single point with density of states (5 atoms, 243 k-points, 1,944-point k-mesh for the density of states): 9 s on 4 vCPUs (AMD EPYC).", "Our DFT code, r²SCAN+SOC single point with density of states (5 atoms, 243 k-points, 1,944-point k-mesh for the density of states): 17 s on 16 vCPUs (AMD EPYC).", "Together these used 11 vCPU-minutes."]}}